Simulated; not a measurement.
{"formula": "Hf", "space_group": "P6_3/mmc", "property": "sound speeds, the Debye temperature, and rough estimates of the thermal conductivity", "method": {"name": "Christoffel's equation for sound, starting from the crystal as relaxed in vdW-DF-cx", "program": "VASP 6.6.1", "run_in": "vdW-DF-cx", "by_quantity": ["Debye temperature, longitudinal speed of sound, transverse speed of sound: vdW-DF-cx, from the elastic constants"], "in_general": "The elastic constants, from strained cells in the ground state's own method, give the speeds and the Debye temperature. Cahill's model gives the conductivity of a glass, and Slack's formula a rough one for the crystal, with no scattering calculated and the anharmonicity guessed from Poisson's ratio. In our test on 51 measured crystals, with r²SCAN's elastic constants, Slack's was typically off by a factor of 2.6, either way. The ground state's own program gives the stresses. Our own scripts fit the elastic constants to them, and apply the published formulas."}, "structure": {"cell": {"a": 3.159, "c": 4.999}, "sites": [["Hf", "2c", "1/3", "2/3", 0.25]], "relaxed_in": "vdW-DF-cx", "starting_structure": "a measured one from the Crystallography Open Database"}, "values": {"longitudinal_sound_speed_of_a_polycrystal_in_km/s": 3.73, "shear_sound_speed_of_a_polycrystal_in_km/s": 2.03, "Debye_mean_of_the_sound_speeds_in_km/s": 2.26, "highest_sound_speed_in_any_direction_in_km/s": 3.89, "lowest_sound_speed_in_any_direction_in_km/s": 1.95, "acoustic_impedance_of_a_polycrystal_in_MRayl": 51.2, "Debye_temperature_from_the_elastic_constants_in_K": 242, "least_lattice_thermal_conductivity_at_300_K_by_Cahill's_model_in_W/(m_K)": 0.53, "lattice_thermal_conductivity_at_300_K_by_Slack's_formula_in_W/(m_K)": null}, "notes_on_the_results": {"notes": ["Sound, from the elastic constants by VASP's vdW-DF-cx: in a polycrystal 3.73 km/s lengthwise and 2.03 in shear, from a bulk modulus of 115 GPa, a shear modulus of 56.6 GPa and a density of 13.72 g/cm³. Its acoustic impedance is 51.2 MRayl.", "The three waves' speeds in km/s are 3.73, 2.05 and 1.95 along a; 3.89, 1.95 and 1.95 along c. Over all directions they range from 1.95 to 3.89.", "Debye temperature: 242 K, from a mean speed of 2.26 km/s, which is over the single crystal's directions and weights the slowest waves most.", "Cahill's model gives 0.53 W/(m K) at 300 K for the conductivity that its lattice would have as a glass, which is roughly the least that it could have.", "In vdW-DF-cx it is a metal, whose electrons carry and scatter heat, so Slack's estimate is left out."]}, "run_times": {"this_calculation": ["The learned potential PET-OMat, finite-difference Hessian to precondition DFT's relaxation, 4 runs (2 atoms): 1 to 11 s each on 4 vCPUs (AMD EPYC), summing to 24 s.", "VASP, vdW-DF-cx relaxation in a fixed cell for the elastic constants, 4 runs (2 atoms, 11,492 k-points): from 67 s (1 step) to 9.2 min (3 steps) on 16 vCPUs, summing to 20 min.", "Together these used 5.3 vCPU-hours."]}}